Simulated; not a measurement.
{"property": "capture of carriers at a defect's level", "host": "zinc-blende GaAs", "formula": "GaAs", "space_group": "F-43m", "defect": "Be on a site of Ga next to O on a site of As", "symbol": "Be_Ga–O_As", "level": "(-1/-2)", "series": ["Capture at the levels of Be_Ga–O_As in zinc-blende GaAs", "Capture at the (-1/-2) level of Be_Ga in zinc-blende GaAs, alone and with a neighbouring defect", "Capture at the (-1/-2) level of O_As in zinc-blende GaAs, alone and with a neighbouring defect"], "method": "Every value is calculated by DFT, and not measured, in our plane-wave PAW DFT code. Each is under its method's name: the screened hybrid HSE06; DD-r²SCAN, which is r²SCAN with a share of 1/ε∞ = 0.086 of unscreened exact exchange; the middle-range hybrid HISS; or plain r²SCAN, whose gap is too narrow. The cell has 216 sites, on r²SCAN's lattice, with one mean-value k-point and smooth cutoffs centred on 510 eV (HSE06 and HISS) and 540 eV (DD-r²SCAN and r²SCAN). The defect's runs and the band edges take large frozen cores for As. Each charge's start came from a search of many sites, shapes and spins in r²SCAN and HSE06, on an earlier build. HSE06 relaxed those starts. To find two states that a downhill path joins, one charge's structure is then given the other charge and relaxed. Each method relaxed both states at those spins, and followed each along the line through the minima, with closed shells kept unpolarised. Lower electronic states were searched for at both minima's structures, and not at the other points. The points take a looser SCF tolerance than the default, which moved a test's energy by under 0.2 meV. Where the carrier leaves its orbital on the defect, the difference of the two curves is extended as a straight line. Levels have Kumagai and Oba's correction (Phys. Rev. B 89, 195205), and count from that method's own band edges. The ions beyond the cell are added, as a second vibration that a point charge displaces, to the relaxation energies, Huang–Rhys factors, light, barriers and cross-sections. Cross-sections follow Alkauskas, Yan and Van de Walle (Phys. Rev. B 90, 075202), on each method's anharmonic curves. All take HSE06's electron–phonon coupling with the bands within 26 meV of the edge, uncorrected for the cell's charge, and a point charge's Sommerfeld factor at HSE06's harmonic mean mass. That analysis is by our own code. There is no spin–orbit coupling, dispersion term, vibrational entropy or narrowing of the gap by vibrations.", "lab_check": {"result": "This kind missed most of the marks that were set before it was compared with measurements. Only its levels passed. The figures are HSE06's, mostly for Si, Ge and GaN, and no gate oxide or silicon nitride was checked.", "levels": "Passed in HSE06 and DD-r²SCAN, and missed in the other two. 55 of 57 were found, and missed by 0.13 eV on average (10% of the gap), and by up to 0.67. DD-r²SCAN's missed by 0.13, HISS's by 0.18 and r²SCAN's by 0.28. Differences within a host missed by 0.14 eV, which is 90% of their mean size, though those over 0.2 eV had the right sign in 93% of pairs. The only three in oxides (Ga₂O₃ and ZnO) were all about 0.4 eV too shallow (34 to 71% of their depth). HSE06's gaps of GaN and AlN are 8% too narrow, and the other hybrids' 5 to 16% too wide. Oxides' gaps may be further off.", "relaxation_energies": "Missed. 20 were too large by 0.17 eV on average (53% of the measured mean), as an offset and not a factor, and the other hybrids' were larger still. In GaN about 0.07 eV of that comes from how the measured ones are defined. Changes within a host were good to 28%, and those over 0.1 eV had the right sign in 96% of pairs. Ten phonon energies were 37% too low, largely as they leave out the ions beyond the cell.", "light": "Missed. All 16 energies were too low, by 0.45 eV on average (17%; DD-r²SCAN's missed by 12% and HISS's by 11%) and by up to 1.3 in ZnO, though changes over 0.2 eV within a host all had the right sign. Ten widths in GaN were within 11% on average, but their order was unreliable.", "cross_sections": "Missed badly. 30 of 44 got a value. The 16 that release under three times their relaxation energy were off by a median factor of 10, and by up to 10⁵. The other 14 were off by a median factor of about 6,000, and by up to 10¹⁰ or more, nearly all too low, as were all 7 at attractive centres.", "barriers": "Missed. The cross-sections' own had a value for only 11, which missed by 0.02 eV on average, or as much as their size. Of the 16 classical barriers on the curves, 8 were under 0.1 eV, and the rest were 0.12 to 2.3 eV. So a high barrier or a small cross-section here doesn't show that the real capture is slow."}, "known_error": "A random sample, of 69 levels of 25 defects, was repeated in HSE06 in a cell about twice as large, at one k-point. In gaps over 2 eV the levels moved by 0.3% of the gap on average, the relaxation energies by 1.5% of their mean and the barriers by 5% of theirs. In narrower gaps those were 1.3%, 7% and 27%, the last mostly in a few cases. Cross-sections typically moved under twofold, but at worst by over 10⁵ (in Ge). By the later, fuller set of those repeats, about one in nine distances between the minima, and one in seven Huang–Rhys factors, moved by 10% or more. Searching 26 crossings in all coordinates changed their barriers by about 20% of their mean, and lowered 5 by over 0.1 eV. In a small cell, VASP's HSE06 repeated 172 sums of the two relaxation energies to 0.3% of their mean in the wider gaps, and to 0.5% in the narrower. In one more it ended in another electronic state, and was 55% higher. A barrier that rests on an extended curve is rough. Searching 61 defects again, with three times the random moves, found a lower state at 7 of their 183 stable charges (4%).", "definitions": "Q is the mass-weighted distance along the straight line from the higher charge's minimum (x = 0) to the lower's (x = 1). A charge's relaxation energy is its energy at the other's structure above its own minimum. Its phonon energy is from the cell's curvature along Q about that minimum, and its Huang–Rhys factor counts the phonons in its relaxation. A barrier on the curves is the least classical energy at which the two states meet, with the carrier at its band's edge. Tunnelling or a crossing off the line can make a real activation energy far lower, and a repulsive centre's field adds to it. Marcus's is (released − λ)²/4λ, for the mean relaxation energy λ, where the two are within twofold. A capture is inverted if it releases more than the final charge's relaxation energy. Light's energies are vertical ones, between the level and that band's edge. They're given where they lie in the gap and both charges keep the carrier on the defect, and don't show that it glows. A width is at half height, for a Gaussian. It takes one vibration along the line for all those in the cell, and so is narrower than they would give wherever soft and stiff ones both take part. A cross-section is for direct capture by many phonons alone, into one final structure, and is the coefficient over √(3kT/m), with the density-of-states mass. It leaves out capture through excited or hydrogen-like states, other vibrations, Auger capture and light, so a real one can be far larger. The carrier is taken to be in its band, though many oxides trap holes by themselves. A host's atom between the sites, with an empty site beside it, has sometimes just swung aside by about 1 Å, with its bonds whole. A small v is a vacancy.", "notes_with_values_in_HSE06_unless_they_name_another_method": ["Some of these results are doubtful; see the notes after them."], "band_gap_eV": {"HSE06": 1.35, "DD-r²SCAN": 1.35, "HISS": 1.72, "r²SCAN": 0.96}, "level_above_valence_band_eV": {"HSE06": 0.99, "DD-r²SCAN": 1.0, "HISS": 1.25, "r²SCAN": 0.78}, "distance_between_the_minima_u½Å": {"HSE06": 10.13, "DD-r²SCAN": 10.39, "HISS": 10.66, "r²SCAN": 10.18}, "longest_move_of_an_atom_Å": {"HSE06": 0.95, "DD-r²SCAN": 1.01, "HISS": 1.06, "r²SCAN": 0.96}, "part_of_each_relaxation_energy_from_ions_beyond_the_cell_eV": 0.01, "states": [{"charge": -1, "net_spin_μB": 1, "structure_in_HSE06": "One O lies 0.68 Å from a 4-fold site of As, with 1 Be at 1.62 Å and 2 Ga at 2.00 Å. One Be lies 0.59 Å from a 4-fold site of Ga, with 1 O at 1.62 Å and 3 As at 2.32 to 2.48 Å. Those two atoms are 1.62 Å apart.", "relaxation_is_a_rough_one_from_an_extended_curve_in": "HSE06, DD-r²SCAN, HISS and r²SCAN", "relaxation_energy_eV": {"HSE06": 0.82, "DD-r²SCAN": 0.88, "HISS": 1.04, "r²SCAN": 0.74}, "phonon_energy_meV": {"HSE06": 13, "DD-r²SCAN": 14, "HISS": 15, "r²SCAN": 13}, "Huang_Rhys_factor": {"HSE06": 61.0, "DD-r²SCAN": 62.0, "HISS": 67.0, "r²SCAN": 56.0}}, {"charge": -2, "net_spin_μB": 0, "structure_in_HSE06": "One Ga lies between the sites, with 1 O at 2.06 Å, 2 Ga at 2.59 to 3.33 Å, 3 As at 2.60 to 3.10 Å and 1 Be at 3.12 Å. One O lies 0.85 Å from a 4-fold site of As, with 1 Be at 1.57 Å and 2 Ga at 1.92 to 2.06 Å. One Be lies 0.56 Å from a 4-fold site of Ga, with 1 O at 1.57 Å and 3 As at 2.28 to 2.58 Å. A 4-fold site of Ga is empty, 1.16 Å from the Ga, 2.73 Å from the O and 3.72 Å from the Be.", "relaxation_energy_eV": {"HSE06": 0.69, "DD-r²SCAN": 0.69, "HISS": 0.77, "r²SCAN": 0.62}, "phonon_energy_meV": {"HSE06": 18, "DD-r²SCAN": 19, "HISS": 20, "r²SCAN": 18}, "Huang_Rhys_factor": {"HSE06": 38.0, "DD-r²SCAN": 37.0, "HISS": 39.0, "r²SCAN": 35.0}}], "electron_capture": {"reaction": "Be_Ga–O_As(-1) + e⁻ → Be_Ga–O_As(-2)", "centre": "repulsive", "energy_released_eV": {"HSE06": 0.36, "DD-r²SCAN": 0.34, "HISS": 0.47, "r²SCAN": 0.18}, "barrier_on_the_curves_eV": {"HSE06": 0.17, "DD-r²SCAN": 0.2, "HISS": 0.19, "r²SCAN": 0.25}, "Marcus's_barrier_eV": {"HSE06": 0.05, "DD-r²SCAN": 0.06, "HISS": 0.05, "r²SCAN": 0.09}, "no_cross_section": "No usable electron–phonon coupling was obtained."}, "hole_capture": {"reaction": "Be_Ga–O_As(-2) + h⁺ → Be_Ga–O_As(-1)", "centre": "attractive", "energy_released_eV": {"HSE06": 0.99, "DD-r²SCAN": 1.0, "HISS": 1.25, "r²SCAN": 0.78}, "barrier_rests_on_an_extended_curve_in": "HSE06, DD-r²SCAN, HISS and r²SCAN", "barrier_on_the_curves_eV": {"HSE06": 0.04, "DD-r²SCAN": "0.0 to 0.1, by where the extension begins", "HISS": 0.05, "r²SCAN": 0.0}, "Marcus's_barrier_eV": {"HSE06": 0.02, "DD-r²SCAN": 0.02, "HISS": 0.03, "r²SCAN": 0.0}, "no_cross_section": "No usable electron–phonon coupling was obtained."}, "agreement_between_methods": {"the_level_lies": {"in the gap's upper half": "HSE06, DD-r²SCAN, HISS and r²SCAN"}, "the_lower_barrier_on_the_curves_is": {"the hole's": "HSE06, HISS and r²SCAN"}, "the_electron's_capture_is": {"not inverted": "HSE06, DD-r²SCAN, HISS and r²SCAN"}, "the_hole's_capture_is": {"inverted": "HSE06, DD-r²SCAN, HISS and r²SCAN"}, "range_of_λ_among_the_hybrids_as_percent_of_its_mean": 18}, "atoms_in_HSE06": {"orbital_that_takes_the_carrier": "By Löwdin's projections at x = 0.5 and one k-point, which can make like atoms differ, it has 31% on Ga3 (mostly p), 13% on Ga2 (mostly p) and 7% on O1 (mostly p), and 15% on the half of the atoms that is furthest from the defect.", "bonds_and_near_distances_that_change_most_Å_from_-1_to_-2": ["Ga2–Ga3 3.788 → 2.586", "Ga2–As4 2.464 → 3.095", "As7–Ga3 2.466 → 2.573", "As3–Be1 2.479 → 2.585", "Ga2–As6 2.541 → 2.642", "As2–Be1 2.471 → 2.375"], "columns": "atom | place at x = 0, in Å from the defect's middle | move to x = 1, in Å | moments at x = 0 and 1, in μB | Bader charges likewise", "nearest_atoms": ["O1 | 0.59 0.39 0.39 | -0.07 -0.33 0.12 | 0.06 0.00 | -1.50 -1.51", "Be1 | -0.59 -0.39 -0.39 | -0.02 -0.23 0.06 | 0.01 0.00 | 1.63 1.63", "Ga1 | 1.55 -0.49 1.91 | 0.03 -0.18 0.02 | 0.03 0.00 | 1.07 1.11", "Ga2 | 1.55 1.92 -0.50 | -0.66 0.15 0.67 | 0.03 0.00 | 1.07 0.84", "As1 | 0.26 -1.91 -1.92 | 0.02 -0.05 -0.04 | 0.00 0.00 | -1.01 -1.03", "As2 | -2.29 -1.80 0.72 | -0.03 -0.09 0.00 | 0.00 0.00 | -0.96 -0.99", "As3 | -2.29 0.72 -1.81 | 0.01 -0.03 0.02 | 0.00 0.00 | -0.95 -0.91", "Ga3 | -1.07 2.24 2.23 | 0.18 0.20 -0.21 | 0.38 0.00 | 0.60 0.59", "As4 | 3.12 0.78 -2.01 | -0.17 0.15 0.18 | 0.00 0.00 | -0.82 -0.75", "As5 | 0.29 3.55 -1.93 | 0.00 -0.01 0.05 | 0.01 0.00 | -0.82 -0.80", "As6 | 3.01 3.53 0.81 | -0.03 0.01 0.00 | 0.01 0.00 | -0.81 -0.79", "As7 | -2.53 0.85 3.65 | 0.17 0.07 -0.16 | 0.06 0.00 | -0.81 -0.80", "As8 | 0.28 3.69 3.68 | 0.02 0.07 0.02 | 0.07 0.00 | -0.81 -0.83"]}, "curves_in_HSE06": {"columns": "x | Q in u½Å | the cell's energy in eV above its own minimum, of Be_Ga–O_As(-1) | of Be_Ga–O_As(-2). Brackets mark a point that the curve leaves out, as one charge's electrons are changing their state there or before it, and a dash one that wasn't obtained.", "points": ["-0.83 | -8.41 | 2.636 | 3.458", "-0.64 | -6.53 | 1.432 | 2.251", "-0.45 | -4.60 | 0.635 | 1.441", "-0.28 | -2.86 | 0.218 | 1.000", "0.00 | 0.00 | 0.000 | 0.679", "0.12 | 1.27 | 0.029 | 0.622", "0.25 | 2.53 | 0.102 | 0.574", "0.38 | 3.80 | 0.195 | 0.510", "0.50 | 5.06 | 0.296 | 0.416", "0.62 | 6.33 | 0.402 | 0.295", "0.75 | 7.59 | 0.517 | 0.163", "0.88 | 8.86 | 0.641 | 0.050", "1.00 | 10.13 | (0.738) | 0.000", "1.22 | 12.36 | (1.039) | 0.258", "1.32 | 13.41 | (1.426) | 0.641", "1.45 | 14.65 | (2.246) | 1.459", "1.56 | 15.75 | (3.462) | 2.675"]}, "host_crystal": {"primitive_cell_Å": ["2.8340 -2.8341 0.0000", "-2.8340 0.0000 -2.8340", "2.8340 2.8341 0.0000"], "supercell_matrix": [[3, 6, 3], [3, 0, 3], [3, 0, -3]], "nearest_image_Å": 17, "means_over_directions_in_r²SCAN": {"optical_permittivity": 11.67, "static_permittivity": 13.6, "mean_longitudinal_optical_phonon_meV": 36}, "masses_of_one_band_and_valley_in_HSE06": {"electron": {"density_of_states": 0.061, "harmonic_mean": 0.061}, "hole": {"density_of_states": 0.58, "harmonic_mean": 0.13}}}, "notes_on_the_results": {"notes_with_values_in_HSE06_unless_they_name_another_method": ["Be_Ga–O_As(-1) is never the lowest charge (a negative U), by at least 0.18 eV: 0 and -2 are equal at 1.18 eV from the valence band's edge.", "In HSE06, DD-r²SCAN, HISS and r²SCAN an atom moves by over 0.6 Å, so one straight vibration describes the change only roughly.", "In DD-r²SCAN the carrier changes its orbital on the defect between the minima. The curves keep to one orbital, so barriers beyond that change are less sure.", "In this host bonds that should be equal can come out slightly unequal. "]}, "run_times": ["HSE06 relaxation and search for lower electronic states in our DFT code, 3 runs (216 atoms): 52 to 88 s each on one H100.", "HSE06 in our DFT code: both charges' relaxations, the points of both curves, and the searches for lower electronic states (216 atoms): 672 s on one H100.", "HSE06 relaxation of the perfect supercell, and band edges in the primitive cell, in our DFT code (216 atoms): 16 s on one H100.", "HSE06 electron–phonon couplings with the band edges in our DFT code (216 atoms): 372 s on one H100.", "DD-r²SCAN in our DFT code: both charges' relaxations, the points of both curves, and the searches for lower electronic states (216 atoms): 840 s on one H100.", "DD-r²SCAN relaxation of the perfect supercell, and band edges in the primitive cell, in our DFT code (216 atoms): 33 s on one H100.", "HISS in our DFT code: both charges' relaxations, the points of both curves, and the searches for lower electronic states (216 atoms): 809 s on one H100.", "HISS relaxation of the perfect supercell, and band edges in the primitive cell, in our DFT code (216 atoms): 32 s on one H100.", "r²SCAN in our DFT code: both charges' relaxations, the points of both curves, and the searches for lower electronic states (216 atoms): 4,502 s on 32 vCPUs (Intel Xeon 6975P-C).", "r²SCAN relaxation of the perfect supercell, and band edges in the primitive cell, in our DFT code (216 atoms): 182 s on 32 vCPUs (Intel Xeon)."]}